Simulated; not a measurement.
{"formula": "Y6IrSn2", "space_group": "P-62m", "property": "plasma frequency and Fermi velocity", "method": {"name": "r²SCAN", "program": "The DFT code and BoltzTraP2 26.3.1", "known_error": "In our tests on 28 metals, its plasma frequencies missed the measured ones by 13% in the median and were mostly too high, most of all in the magnets Fe and FeSn, at 1.7 and 2.6 times the measured."}, "notes": ["BoltzTraP2 interpolated the bands from 80 irreducible k-points. The sums over the Fermi surface are at 300 K, without spin–orbit coupling. The plasma frequency is Drude's, unscreened. All electrons are taken to have one mean free path λ, which isn't calculated. Correlations that make electrons heavier are left out.", "These are the figures of the magnetic order that is given, and can change much with that order.", "The remaining notes are on the crystal's structure and ground state.", "r²SCAN can give a metal moments that are too large, or that the real one lacks, and can choose the wrong order."], "values": {"plasma_frequency_eV": 1.84, "rms_fermi_velocity_1e5_m_per_s": 2.12, "resistivity_times_mean_free_path_1e-16_ohm_m2": 36.4, "lowest_plasma_frequency_eV": 1.55, "highest_plasma_frequency_eV": 2.31, "resistivity_times_mean_free_path_along_best_axis_1e-16_ohm_m2": 25.3, "resistivity_times_mean_free_path_along_worst_axis_1e-16_ohm_m2": 46.7, "spin_polarisation_of_current_percent": 37}, "structure": {"cell": {"a": 8.199, "c": 4.279}, "sites": [["Y", "3f", 0.3995, 0, 0], ["Y", "3g", 0.7585, 0, 0.5], ["Ir", "1a", 0, 0, 0], ["Sn", "2d", "1/3", "2/3", 0.5]], "relaxed_in": "r²SCAN", "starting_structure": "a calculated one from the Alexandria database"}, "ground_state": {"method": "r²SCAN", "program": "dft", "energy_above_hull_meV_per_atom": 46, "magnetic_order": "ferromagnetic", "kind_of_order_is_decided_in_this_method": false}, "notes_on_the_results": {"notes": ["The plasma frequency is 1.55 eV in the ab plane and 2.31 along c, with a root mean square of 1.84.", "The resistivity times λ is 46.7 × 10⁻¹⁶ Ω m² in the ab plane and 25.3 along c, with a harmonic mean of 36.4.", "The mean plasma frequency is 1.52 eV for the majority spin and 1.03 eV for the minority spin, which add in squares. In these sums the two spins have 0.71 and 0.08 states per eV and atom, with root-mean-square velocities of 1.86 and 3.66 × 10⁵ m/s. With one relaxation time, the current's spin polarisation is 37%, in favour of the majority spin."]}, "run_times": {"this_property": ["r²SCAN single point with band energies, 3 runs (9 atoms, 432 k-points, spin-polarised): from 27 s (bands at 42 k-points) to 65 s (bands at 320 k-points) on 16 vCPUs (AMD EPYC), summing to 2.0 min.", "BoltzTraP2, band interpolation and Boltzmann transport, 2 runs (9 atoms, 13 bands): 4 s (42 irreducible k-points) and 4 s (80 irreducible k-points) on 4 vCPUs (AMD EPYC).", "Together these used 32 vCPU-minutes."]}}